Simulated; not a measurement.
{"formula": "Li3Co(BO3)2", "space_group": "P-1", "property": "effective masses", "method": {"name": "r²SCAN+U without spin–orbit coupling or phonons, as the bare bands' conductivity masses, averaged over each edge's carriers at 300 K", "program": "The DFT code and BoltzTraP2 26.3.1"}, "notes": ["A carrier's mass is the harmonic mean over directions.", "The distance to the next band is the least at one k-point, among the states within 0.1 eV of the edge.", "The moments are held in their order, which a real crystal may have lost at 300 K. Another order, even of nearly the same energy, can halve or double a heavy mass.", "Values are capped at 50 mₑ. A heavier mass is only rough, and the interpolation's noise can make it far too light.", "These masses can depend strongly on the U, and with the same U two codes differed by a quarter in one of our tests. Real carriers in such a crystal may hop as small polarons, which are left out.", "The remaining notes are on the crystal's structure and ground state.", "In our tests on oxides, the gap in r²SCAN with a U missed measured ones by 0.5 eV on average, and was about as often too wide as too narrow.", "r²SCAN+U can choose the wrong magnetic order, or give one to a crystal that really has none."], "caution": "Some of these results are doubtful; see the notes after them.", "structure": {"cell": {"a": 4.976, "b": 6.197, "c": 7.831, "alpha": 75.05, "beta": 89.27, "gamma": 89.04}, "sites": [["Li", "2i", 0.161, 0.2564, 0.3977], ["Li", "2i", 0.1792, 0.9623, 0.7405], ["Li", "2i", 0.3226, 0.0967, 0.0759], ["Co", "2i", 0.3526, 0.4477, 0.7369], ["B", "2i", 0.166, 0.6753, 0.093], ["B", "2i", 0.3422, 0.831, 0.4278], ["O", "2i", 0.1147, 0.3203, 0.9101], ["O", "2i", 0.1991, 0.9897, 0.3152], ["O", "2i", 0.2346, 0.7242, 0.5938], ["O", "2i", 0.2852, 0.5125, 0.2279], ["O", "2i", 0.3072, 0.8271, 0.9737], ["O", "2i", 0.3908, 0.2242, 0.6058]], "relaxed_in": "r²SCAN+U (U = 2.3 eV on Co)", "starting_structure": "a calculated one from the Alexandria database"}, "values": {"electron_mass_mₑ": "over 50", "electron_masses_by_direction_mₑ": {"at 24° from [11−1]": "over 50", "at 3° from [101]": "over 50", "at 22° from [1−10]": "over 50"}, "electron_density_of_states_mass_mₑ": 22, "effective_density_of_conduction_states_at_300_K_per_cm3": 2.6e+21, "distance_to_the_next_conduction_band_of_its_spin_eV": 0.01, "hole_mass_mₑ": 22, "hole_masses_by_direction_mₑ": {"at 9° from the normal to the bc plane": 10, "at 16° from [01−1]": 43, "at 6° from [011]": "over 50"}, "hole_density_of_states_mass_mₑ": 18, "effective_density_of_valence_states_at_300_K_per_cm3": 2e+21, "distance_to_the_next_valence_band_of_its_spin_eV": 0.0}, "ground_state": {"method": "r²SCAN+U", "program": "dft", "energy_above_hull_meV_per_atom": 75, "magnetic_order": "antiferromagnetic"}, "notes_on_the_results": {"notes": ["Electrons: 66 mₑ at 24° from [11−1], 150 at 3° from [101] and 1400 at 22° from [1−10], with a harmonic mean of 130. Their density-of-states mass, with all bands and valleys, is 22.2 mₑ. At the edge's own wavevector, the next band of its spin lies 0.07 eV higher. Among the states within 0.1 eV of the edge, that vertical distance falls to about 0.01 eV.", "Holes: 10.1 mₑ at 9° from the normal to the bc plane, 42.6 at 16° from [01−1] and 82 at 6° from [011], with a harmonic mean of 22.2. Their density-of-states mass, with all bands and valleys, is 18.2 mₑ. At the edge's own wavevector, the next band of its spin lies 0.12 eV lower. Among the states within 0.1 eV of the edge, that vertical distance falls to zero.", "The gap of these bands, 1.71 eV, is well under HSE06's, 3.08, but HSE06 can overstate the gaps of such compounds, so either may be the nearer.", "The magnetic cell is twice as large as the crystal's primitive cell. That folds the bands, so the next band can be the same one, brought from another wavevector."], "on_the_method": {"known_error": "We have no test on magnets or on bands as narrow as its electrons' and holes', whose masses depend strongly on the functional and the U, and whose real carriers often hop as small polarons."}}, "run_times": {"this_property": ["r²SCAN+U single point with band energies, 6 runs (48 atoms, 96 k-points, spin-polarised): from 38 s (bands at 33 k-points) to 1.7 min (bands at 76 k-points) on 16 vCPUs, summing to 7.4 min.", "BoltzTraP2, band interpolation and Boltzmann transport (48 atoms, 22 bands, 276 irreducible k-points): 11 s on 4 vCPUs (Intel Xeon).", "Together these used 2.0 vCPU-hours."]}}